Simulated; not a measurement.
{"formula": "BaTi4O9", "space_group": "Pmmn", "property": "point defect", "of": {"defect": "Al on Ti's site", "site": ["Ti", "4e", 0.25, 0.538, 0.695]}, "method": {"name": "r²SCAN supercell at one k-point, searched from several starting structures in PBEsol, relaxed in VASP, given its energies by single points in our DFT code, corrected for its size, and set against HSE06's band edges", "program": "VASP 6.6.1 for the supercells' structures, with our DFT code for their energies, our DFT code for the band edges and the permittivity, and pydefect 0.10.1 for the correction", "known_error": "Twenty-four acceptors' levels were 0.26 eV from measured ones on average, and mostly too deep; formation energies were 0.5 eV off for Schottky and Frenkel pairs, nearly all in halides, and a like calculation of neutral oxygen vacancies was 0.8 eV off. All those tests but the oxygen vacancies' had VASP's energies for the supercells, and not our DFT code's. The cells weren't relaxed again in our DFT code, which would usually change the energies only slightly. A capture's relaxation and emission peak are more sensitive to that."}, "notes": ["The remaining notes are on the crystal's structure and ground state.", "In a wide-gap oxide of Ti, V, Nb, Ta, Mo or W, the gap in r²SCAN is typically 0 to 15% below the measured edge of absorption, by our tests."], "caution": "Some of these results are doubtful; see the notes after them.", "values": {"host_band_gap_eV": 4.43, "stable_charges": [2, -1], "further_charges_may_be_stable": true, "transition_levels": [{"charges": "+2/-1", "above_valence_band_eV": 1.32, "below_conduction_band_eV": 3.12}], "formation_energy_with_fermi_level_at_valence_band_top_eV": {"+2": -0.98, "+1": 0.38, "0": 1.85, "-1": 2.97}, "formation_energy_with_fermi_level_in_mid_gap_eV": 0.75, "growth_for_these_energies": {"favours_the_defect": "most", "chemical_potentials_from_elements_at_0_K_eV": {"Al": -6.62, "Ti": -7.79}, "in_equilibrium_with": ["the phases into which the crystal would decompose, in its place", "O₂ gas at 1000 K and 1 bar", "solid Ba₂Ti₉O₂₀ from the Materials Project", "solid Ba₄Ti₁₃O₃₀ from the Materials Project", "solid Al₂O₃ from the Materials Project"]}, "unpaired_electrons": {"+2": 1, "-1": 0}, "capture_of_a_carrier": {"charge_before": 0, "captures": "electron", "zero_phonon_line_eV": 3.31, "relaxation_energy_eV": 1.41, "mean_phonon_energy_meV": 59, "huang_rhys_factor": null, "classical_barrier_to_nonradiative_capture_eV": null, "emission_peak_if_radiative_eV": 1.9, "emission_width_at_300_K_eV": 0.75}}, "structure": {"origin_choice": 2, "cell": {"a": 3.786, "b": 14.571, "c": 6.323}, "sites": [["Ba", "2a", 0.25, 0.25, 0.2118], ["Ti", "4e", 0.25, 0.538, 0.695], ["Ti", "4e", 0.25, 0.6284, 0.248], ["O", "2b", 0.25, 0.75, 0.1604], ["O", "4e", 0.25, 0.0104, 0.3485], ["O", "4e", 0.25, 0.0994, 0.7593], ["O", "4e", 0.25, 0.5956, 0.938], ["O", "4e", 0.25, 0.6511, 0.5431]], "relaxed_in": "r²SCAN", "starting_structure": "a calculated one from the Materials Project"}, "ground_state": {"method": "r²SCAN", "program": "our DFT code", "energy_above_hull_meV_per_atom": 9, "magnetic_order": "none"}, "notes_on_the_results": {"notes": ["Charges from +3 to −1 were calculated, in a supercell of 112 atoms whose images lie 9.9 Å apart. There, at one mean-value k-point, away from Γ, VASP relaxed 52 defect structures with PBEsol, and then, with r²SCAN, the best at each charge that the defect held. A relaxation stops, often at its first step in the second functional, once it is predicted to gain under 4 meV more in the first or 8 meV in the second, and that gain is counted. One that runs out of steps may have up to 50 meV left. The size correction (after Kumagai and Oba) uses a static permittivity of 37 to 57 by axis. Each of two sites of Ti had its own search through the charges. The numbers here are for the site Ti1, on which the defect costs least in r²SCAN, to within 0.05 eV, at a charge of +2.", "Aligned by the mean electrostatic potential, HSE06's valence-band top lies 0.67 eV below r²SCAN's, and its conduction-band bottom 0.55 eV above r²SCAN's, whose gap is 3.21 eV with the supercell's settings. Unless it is said below, a deep level stays put while those edges move, so its depth changes by that edge's shift.", "The formation energies and levels are from single points in our DFT code with r²SCAN, at the same k-point, on the structures that VASP relaxed: the perfect cell's and the defect's at charges of +3, +2, +1, 0 and −1. The elements' energies are our DFT code's too, as the chemical potentials are. The structures, the spins, the orbitals that decide which states count and the relaxation that follows a capture are VASP's. So are r²SCAN's own gap and band edges above, and the energy by which the perfect crystal traps a carrier, which therefore compares only roughly with the energies here. Any other structure's energy is VASP's, plus the two codes' difference at the nearest of those charges.", "With r²SCAN, VASP also ran the states that are stable or nearly so in a larger supercell, of 224 atoms whose images lie 14.7 Å apart, but not every run there finished and came to rest. So they all keep the first cell's energies.", "The level (+2/−1) takes more than one electron at once (negative U), and there the charge +1 lies 0.04 eV higher and 0 lies 0.19 eV higher. It isn't clear whether one of its orbitals shifts with a band edge from r²SCAN to HSE06, which leaves its level (+3/+2) unsettled.", "At a charge of −1, it has 6 O at 1.81 to 2.12 Å, where Ti had 6 O at 1.75 to 2.30 Å. At a charge of +2, with one unpaired electron and 86% of the atoms' spin on two O, it has 6 O at 1.80 to 1.95 Å, where Ti had 5 O at 1.75 to 2.04 Å, and lies 0.5 Å off the site, and one O atom has moved 1.2 Å off its site, and two O have formed a bond of 1.37 Å. At a charge of +3, it has 6 O at 1.81 to 1.93 Å, where Ti had 5 O at 1.75 to 2.04 Å, and lies 0.4 Å off the site, and one O atom has moved 1.2 Å off its site, and two O have formed a bond of 1.41 Å.", "At a charge of +1 it or the atoms near it can rearrange, but the best such structure that was found misses being stable by 0.04 eV where it comes nearest: it has 6 O at 1.81 to 1.91 Å, where Ti had 5 O at 1.75 to 2.04 Å, and lies 0.4 Å off the site, and two O have formed a bond of 1.55 Å.", "These energies put the crystal 9 meV per atom above its competing phases of other formulas, which is within the functional's error, so it is taken as level with them, which narrows the chemical potentials' range or fixes them.", "At a charge of 0 the defect can capture an electron from the conduction-band bottom, which frees 3.31 eV. The atoms then move, by 2.9 amu^½ Å in mass-weighted distance, and give 1.41 eV to phonons, so the emission peaks at 1.90 eV. Of that relaxation, 0.30 eV is the correction for the cell's size, mostly for the ions' polarisation beyond it. The motion and its forces are only those within the cell. By the forces that set off that motion, the phonons' mean energy is 59 meV. That makes the band 0.68 eV wide at half its height in the cold, and 0.75 eV at 300 K. The classical barrier to capture and the Huang–Rhys factor are too sensitive to the small forces that were left on the initial structure to be given. Any error in HSE06's gap passes into these energies. This capture is at the level (0/−1), 1.12 eV above the valence-band top and 3.31 eV below the conduction-band bottom. That isn't among the levels above, since the state at a charge of 0 misses being stable by 0.19 eV where it comes nearest. In that state, with one unpaired electron and 69% of the atoms' spin on one O, it has 6 O at 1.87 to 2.01 Å, where Ti had 5 O at 1.75 to 2.04 Å. Stiff modes rule the phonons' mean energy, so a Huang–Rhys factor made from it would be a lower bound. The electron is taken from its band's edge, though by this method it first traps itself in this crystal, by 0.24 eV, which would lower the zero-phonon line by as much. In our tests in GaN, this method's emission peaks were 0.15 to 0.9 eV too low.", "The levels on the other site are only for information, and are from r²SCAN's energies, counted from HSE06's valence-band top. On Ti2 it costs 0.14 eV less in mid-gap, and has (+1/−1) at 1.18 eV.", "The energy at a charge of +3 turns on whether one of its orbitals shifts with a band edge from r²SCAN to HSE06, so neither that nor its levels are settled. Whether a charge more positive than +2 is stable isn't known, since that turns on an energy that this method can't give.", "These numbers aren't settled, and are only for information. With the Fermi level at the valence-band top, the formation energy came out at −1.27 eV at a charge of +3. Counted from the valence-band top, the runs put the level (+3/+2) at 0.30 eV.", "O₂ is taken as no richer than at 1000 K and 1 bar, and all else is at 0 K. With the Fermi level less than 0.49 eV above the valence-band top, or less than 1.46 eV below the conduction-band bottom, its energy is below zero, so it would form until it had pushed the Fermi level back.", "This Al has no valence electron left to give once the defect's charge is −1, so at +3 the further holes are on the host's atoms. Only the nearest neighbours are listed, so longer bonds may be left out. An element's sites are numbered in the order in which the structure lists them. In such a compound of Ti, HSE06's gap may be too wide as well as too narrow, and the levels' depths err with it. The edges' error also passes into the formation energies of charged states, and of those with a shallow or localised carrier."]}, "run_times": {"this_property": ["Our DFT code, r²SCAN single point, 7 runs: from 21 s (28 atoms, 24 k-points) to 3.1 min (112 atoms, 1 k-point, spin-polarised) on 4 vCPUs, summing to 13 min.", "Our DFT code, HSE06 single point with band energies (28 atoms, 18 k-points, bands at 8 k-points): 3.5 min on 16 vCPUs (AMD EPYC).", "Our DFT code, r²SCAN single point with band energies (28 atoms, 64 k-points, bands at 4 k-points): 36 s on 4 vCPUs (AMD EPYC).", "Our DFT code, r²SCAN DFPT Γ-point phonons, permittivity and Born charges with their ground state (28 atoms, 24 k-points, further k-points of its own for the field's response): 1.8 min on 16 vCPUs (Intel Xeon).", "pydefect, finite-size charge corrections, 56 runs: 2 to 3 s each on 4 vCPUs, summing to 2.3 min.", "Its runs, timed or not, include those on the perfect crystal, and any on an element, but not those behind its hull of competing phases."]}}